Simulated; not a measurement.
{"formula": "Ta2N", "space_group": "P-31m", "property": "dilute substitutional solute", "of": {"solute": "Si"}, "method": {"name": "r²SCAN supercell, relaxed in a fixed cell and corrected for its strain", "program": "dft", "known_error": "In pure non-magnetic metals, plain r²SCAN missed 22 measured heats of solution by 0.13 eV on average and up to 0.5, 32 changes of volume by 0.6 Å³ and up to 3.8, with transition metals' the worst, and 18 bindings with a vacancy by 0.07 eV and up to 0.2, and all three heats at saturation were 0.3 to 0.7 eV too high; no compound was checked."}, "notes": ["One atom of Si took the place of one of N or Ta in a supercell of 72 atoms that repeats every 9.9 Å, and the atoms were relaxed in the fixed cell. Each of three unlike sites was calculated.", "No site between the atoms was calculated. Each relaxation kept its starting symmetry, so a lower form with less would have been missed. Zero-point motion and the entropy of vibrations are left out.", "An element's sites are numbered in the order in which the structure lists them.", "The values leave out spin–orbit coupling."], "caution": "Some of these results are doubtful; see the notes after them.", "values": {"replaces": "N", "site": ["N", "2d", "1/3", "2/3", 0.5], "heat_of_solution_from_its_element_eV": 2.1, "chemical_potential_of_the_replaced_atom_for_that_heat_from_its_element_eV": -3.08, "replaces_at_saturation": "Ta", "heat_of_solution_at_saturation_eV": 3.89, "change_of_volume_Å3_per_solute_atom": 13.8}, "structure": {"cell": {"a": 5.292, "c": 4.928}, "sites": [["Ta", "6k", 0.3333, 0, 0.2466], ["N", "1a", 0, 0, 0], ["N", "2d", "1/3", "2/3", 0.5]], "relaxed_in": "r²SCAN", "starting_structure": "a calculated one from the Materials Project"}, "ground_state": {"method": "r²SCAN", "program": "dft", "energy_above_hull_meV_per_atom": 0, "magnetic_order": "none"}, "notes_on_the_results": {"notes": ["Its heat of solution on N2 is 2.10 eV, counted from Si (space group Fd-3m). That is for the growth of the host that favours the solute most, with a chemical potential, counted from the element at 0 K, of −3.08 eV for N, in equilibrium with solid Ta₈N from our own calculations. It would be 2.75 eV on Ta and 2.94 eV on N1, in the growth that favours each. At saturation the heat on Ta is 3.89 eV, with chemical potentials, counted from the elements at 0 K, of −1.14 eV for Si and −0.39 eV for Ta, in equilibrium with solid TaN from the Materials Project and solid Ta₅Si₃ from the Materials Project. The higher that is, the less dissolves.", "Relaxing moves the nearest atoms: 6 Ta by 0.19 Å outwards on average. By the cell's stress and the host's bulk modulus, each atom of Si would swell the crystal by 13.8 Å³, or 104% of a mean atom's volume. For the fixed cell's strain, 0.12 eV has been taken off its energy there. For so large a misfit, larger cells changed the heats by up to 0.2 eV in our tests. No moment was put on the solute."]}, "run_times": {"this_property": ["Choice of a supercell: 2 s on 16 vCPUs (Intel Xeon).", "r²SCAN single point, 3 runs (9 atoms, 1,200 k-points): 18 to 19 s each on 4 vCPUs (AMD EPYC), summing to 55 s.", "r²SCAN single point, 6 runs (72 atoms): from 40 s (3×3×3 k-mesh, spin-polarised) to 3.4 min (150 k-points) on 16 vCPUs (AMD EPYC), summing to 9.8 min.", "r²SCAN relaxation in a fixed cell, 6 runs (72 atoms, 3×3×3 k-mesh): from 26 s (4 steps) to 75 s (5 steps) on 16 vCPUs (AMD EPYC), summing to 5.7 min.", "Together these used 4.2 vCPU-hours.", "Its runs, timed or not, include those on the perfect crystal, but not any shared ones behind its elements' energies and its competing phases."]}}